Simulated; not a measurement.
{"reaction": "BF3(PMe3) → BF3 + PMe3", "what": "Loss of PMe3 from trifluoro(trimethylphosphine)boron as a neutral molecule, in the gas", "ligands": {"PMe3": "trimethylphosphine"}, "about": "Each species is calculated as one uncharged molecule in vacuum, in its lowest form found, whatever its form in a real solid, liquid or vapour. Molecules are chosen to fill series, and some have never been made.", "series": ["Loss of PMe3 from MF3(PMe3) as a neutral molecule, in the gas", "Loss of L from BF3L as a neutral molecule, in the gas", "Loss of PMe3 from B(PMe3)Z3 as a neutral molecule, in the gas"], "method": {"program": "The DFT code, in Gaussian basis sets, with all electrons and scalar relativity (X2C).", "structures": "Shapes, conformers and spins were searched with the learned potential OrbMol-v2. The lowest few of each spin were then relaxed in PBE0-D3(BJ), which also gave the harmonic vibrations. That used x2c-TZVPPall on C and H, and the energies' basis on other atoms.", "energies": "Single points on those structures, each with a search for lower electronic states, in x2c-TZVPPall (quadruple zeta from K on) with added diffuse functions, and with no counterpoise correction. Open shells are unrestricted, and so is a singlet where that lowers it. Each species has the spin that is lowest in ωB97M-V, which is the main method. ωB97M(2) is a double hybrid.", "CCSD(T)": "On restricted Hartree–Fock orbitals, in x2c-TZVPPall, plus MP2's change on going to x2c-QZVPPall with added diffuse functions. Hf to Hg instead have cc-pwCVTZ-PP and cc-pwCVQZ-PP, with core potentials. The valence is correlated, with any shells just under it, and the rest is frozen. It isn't extrapolated to a complete basis.", "thermal_terms": "An ideal gas at 1 bar, of rigid rotors with PBE0-D3(BJ)'s unscaled harmonic vibrations. The entropy of modes under about 100 cm⁻¹ is damped by Grimme's formula. Only one conformer counts, so entropies and free energies of floppy molecules are rough. All the methods share these terms, and the spin–orbit shift.", "charges_and_bond_orders": "Intrinsic charges and spin populations come from the DFT code's own form of intrinsic atomic orbitals, and bond orders are Wiberg–Mayer indices in similar orbitals.", "spin_orbit_coupling": "Only degenerate radicals' first-order lowering is counted, from their PBE0 orbitals, or for a free atom from the DFT code's built-in PBE atom."}, "check_against_measurements": "On 25 measured binding enthalpies of neutral ligands (mostly CO on transition metals, and amines and ethers on group 13), ωB97M-V is off by a mean of 13 kJ/mol (12%), and misses the marks that were set beforehand. Its changes between like molecules are 52% off, and 23 of the 27 clear ones have the right sign. The other methods' mean errors are PBE0-D3(BJ) 14% (a miss), r²SCAN-D4 17% (a miss), ωB97M(2) 27% (a miss), CCSD(T) 9.9% on 18. CCSD(T)'s leaves out 2 cases with a free Cu atom or opposed spins, withheld by a rule made after this check showed that such values can be far off.", "check_of_the_search": "Of 139 random reactions that were searched again, with 2.5 times the effort and other random starts, 0 of 263 species and 2 of 32 saddles came out over 4 kJ/mol lower. The largest fall in a barrier was 41 kJ/mol (13%). The reaction enthalpies moved by a mean of 0.1 kJ/mol (0.04%). That leaves out 1 whose repeat hadn't ended.", "products_less_reactants": {"enthalpy_at_298_K_kJ_per_mol": {"ωB97M-V": 63.4, "PBE0-D3(BJ)": 75.1, "r²SCAN-D4": 74.8, "ωB97M(2)": 61.9, "CCSD(T)": 57.1}, "agreement": "The 5 values agree on its sign. They span 18 kJ/mol, or 29% of ωB97M-V's.", "its_parts_kJ_per_mol": {"ωB97M-V electronic energy": 67.9, "spin–orbit shift": 0.0, "PBE0-D3(BJ) zero-point energy": -3.9, "heating to 298 K": -0.7}, "PBE0-D3(BJ)_entropy_at_298_K_J_per_mol_K": 153, "ωB97M-V_Gibbs_energy_at_1_bar_kJ_per_mol": {"298 K": 18, "500 K": -15, "700 K": -47}, "D3(BJ)_dispersion's_part_of_PBE0's_value_kJ_per_mol": 10.7}, "the_broken_bond_in_PBE0-D3(BJ)": {"ligand": "PMe3", "distances_Å": {"B–P": 2.059}, "bond_order": 0.72, "relaxed_force_constant_N_per_m": 108, "ligand's_intrinsic_charge_e": 0.58, "ligand's_Bader_charge_e": 0.26, "electronic_energy_to_part_the_unrelaxed_fragments_kJ_per_mol": 212, "their_relaxation_afterwards_kJ_per_mol": {"the rest": -113, "the ligand": -19}}, "ceilings_on_the_rate": {"method": "A rough ceiling, as no path was searched: the equilibrium constant, times the rate at which the two products would rejoin if every collision of hard spheres 5 Å across did so, and at most kT/h. A barrier to rejoining, a change of spin or the need to line up makes the real rate lower, perhaps by powers of ten. It's the forward rate alone, in the high-pressure limit, so a small molecule at a reactor's pressure can be far slower, and a surface far faster. The rates aren't checked against measurements, and an error of 10 kJ/mol changes one 8-fold at 300 °C. The methods share their entropies, whose error can be tenfold too, and isn't in the spread.", "200 °C": {"log10_of_the_rate_per_s": {"ωB97M-V": 11.0, "PBE0-D3(BJ)": 9.7, "r²SCAN-D4": 9.7, "ωB97M(2)": 11.1, "CCSD(T)": 11.7}, "spread_across_methods_in_powers_of_ten": 2.0, "in_ωB97M-V": {"set_by": "the products' parting", "ΔH_kJ_per_mol": 61, "log10_of_the_prefactor_of_exp(−ΔH/RT)_per_s": 17.7}}, "300 °C": {"log10_of_the_rate_per_s": {"ωB97M-V": 12.2, "PBE0-D3(BJ)": 11.1, "r²SCAN-D4": 11.1, "ωB97M(2)": 12.3, "CCSD(T)": 12.8}, "spread_across_methods_in_powers_of_ten": 1.6, "in_ωB97M-V": {"set_by": "the products' parting", "ΔH_kJ_per_mol": 59, "log10_of_the_prefactor_of_exp(−ΔH/RT)_per_s": 17.6}}, "400 °C": {"log10_of_the_rate_per_s": {"ωB97M-V": 13.0, "PBE0-D3(BJ)": 12.1, "r²SCAN-D4": 12.1, "ωB97M(2)": 13.1, "CCSD(T)": 13.1}, "spread_across_methods_in_powers_of_ten": 1.0, "at the cap that kT/h sets": ["CCSD(T)"], "in_ωB97M-V": {"set_by": "the products' parting", "ΔH_kJ_per_mol": 57, "log10_of_the_prefactor_of_exp(−ΔH/RT)_per_s": 17.5}}}, "species": [{"species": "BF3(PMe3)", "name": "trifluoro(trimethylphosphine)boron", "formula": "C3H9BF3P", "spin": "singlet", "starts_relaxed": {"by the learned potential": 32, "by DFT, until clearly higher": 1}, "in_PBE0-D3(BJ)": {"bonds_to_the_centre": [{"ligand": "F", "count": 3, "distances_Å": {"B–F": 1.376}, "bond_order": 0.82, "relaxed_force_constant_N_per_m": 449, "ligand's_intrinsic_charge_e": -0.43}, {"ligand": "PMe3", "count": 1, "distances_Å": {"B–P": 2.059}, "bond_order": 0.72, "relaxed_force_constant_N_per_m": 108, "ligand's_intrinsic_charge_e": 0.58}], "angles_degrees": {"F–B–F": [113], "F–B–P": [105]}, "centre's_charge_e": {"intrinsic": 0.71, "Bader": 2.31}, "dipole_moment_D": 7.03, "highest_filled_level_eV": -8.0, "orbital_gap_eV": 7.44, "zero_point_energy_kJ_per_mol": 332.1, "entropy_at_298_K_J_per_mol_K": 417, "strongest_harmonic_infrared_bands_[cm⁻¹,km/mol]": [[637, 131], [854, 25], [866, 448], [967, 57], [1184, 491]], "atoms_Å": "B 0.000 0.000 0.000; F -0.511 -1.272 0.123; F 0.668 0.434 1.122; F -0.910 0.912 -0.483; C 2.754 -1.305 -1.024; P 1.443 -0.142 -1.462; C 2.251 1.440 -1.788; C 0.767 -0.705 -3.040; H 2.311 -2.287 -0.857; H 3.217 -0.977 -0.093; H 3.512 -1.373 -1.805; H 1.496 2.163 -2.096; H 2.709 1.797 -0.865; H 3.012 1.353 -2.565; H 0.303 -1.681 -2.894; H 1.539 -0.778 -3.808; H -0.004 -0.005 -3.361"}}, {"species": "BF3", "name": "boron trifluoride", "formula": "BF3", "spin": "singlet", "starts_relaxed": {"by the learned potential": 16, "by DFT, until clearly higher": 3}, "in_PBE0-D3(BJ)": {"bonds_to_the_centre": [{"ligand": "F", "count": 3, "distances_Å": {"B–F": 1.311}, "bond_order": 0.97, "relaxed_force_constant_N_per_m": 722, "ligand's_intrinsic_charge_e": -0.36}], "angles_degrees": {"F–B–F": [120]}, "centre's_charge_e": {"intrinsic": 1.07, "Bader": 2.48}, "dipole_moment_D": 0.0, "highest_filled_level_eV": -12.24, "orbital_gap_eV": 11.96, "zero_point_energy_kJ_per_mol": 32.9, "entropy_at_298_K_J_per_mol_K": 255, "strongest_harmonic_infrared_bands_[cm⁻¹,km/mol]": [[474, 25], [690, 97], [1481, 890]], "atoms_Å": "B 0.000 0.000 0.000; F -0.401 -1.175 -0.421; F -0.479 1.091 -0.547; F 0.880 0.084 0.968"}}, {"species": "PMe3", "name": "trimethylphosphine", "formula": "C3H9P", "smiles": "CP(C)C", "spin": "singlet"}], "run_times": ["search over shapes, conformers and spins, with the learned potential OrbMol-v2, 3 runs (4 to 17 atoms): 10 to 58 s each on 4 vCPUs (AMD EPYC).", "PBE0-D3(BJ) relaxations and vibrations, in the DFT code (17 atoms): 115 s on 8 vCPUs (AMD EPYC).", "single points in four functionals, with PBE0's charges and bond orders, in the DFT code (17 atoms): 69 s on 8 vCPUs (AMD EPYC).", "PBE0-D3(BJ) relaxations and vibrations, in the DFT code, 2 runs (4 to 13 atoms): 16 to 23 s each on 4 vCPUs (AMD EPYC).", "single points in four functionals, with PBE0's charges and bond orders, in the DFT code, 2 runs (4 to 13 atoms): 11 to 56 s each on 4 vCPUs (AMD EPYC).", "CCSD(T) in a triple-zeta basis, and MP2 in a quadruple-zeta one, in the DFT code, 2 runs (13 to 17 atoms): 18 to 250 s each on 16 vCPUs (AMD EPYC).", "CCSD(T) in a triple-zeta basis, and MP2 in a quadruple-zeta one, in the DFT code (4 atoms): 6 s on 4 vCPUs (AMD EPYC).", "PBE0-D3(BJ) single points of the two unrelaxed fragments, in the DFT code (4 atoms): 5 s on 4 vCPUs (AMD EPYC)."]}